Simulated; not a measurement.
{"material": "CaMg2", "space_group": "P6_3/mmc (194)", "method": "Plane-wave PAW DFT in our DFT code, on a perfect, fully ordered crystal, which may really be disordered, or stable only at another pressure or temperature. The main method, r²SCAN, relaxed it at 0 K within its space group, and searched its primitive cell for a lower electronic or magnetic state. Its Fermi surface is in r²SCAN, PBEsol, LAK (the meta-GGA of Lebeda, Aschebrock and Kümmel) and HSE06, all from that structure and any moments, with no further search. Spin–orbit coupling is left out unless it's named. The interpolated bands were cut into sheets at a row of energies, for a thermal mean at 295 K, and Chambers's formula was summed over the electrons' semiclassical orbits on them, without magnetic breakdown. Except in any section on phonons, the scattering isn't calculated. Every state is assumed to have either the same mean free path λ or the same relaxation time, whose size then cancels from the weak-field Hall coefficient. In r²SCAN, PBEsol, LAK and HSE06 the sheets are the program's coarser ones, since the run with the usual ones failed. The Hall tensors for assumed scattering in r²SCAN, PBEsol, LAK and HSE06, at 295 K, and any bands' parts of them, come instead from further runs, in which our own code summed the weak-field limit of Chambers's formula over the sheets' triangles, with no orbits. Those sheets were cut at the usual accuracy, though in r²SCAN, LAK and HSE06 without the program's optional refinement.", "definitions": "The Hall tensor R is that of E = (R B) × J, and is negative for electrons. Its mean is a third of its trace. The Hall density is 1/|eR|, from that mean, and counts the carriers only for a single round pocket. ρλ is the resistivity times an equal path, and its mean is that of the mean conductivity. The Hall mobility is the size of the mean R over the mean resistivity, so in an anisotropic metal it mixes directions. It's left out where the anisotropy is extreme, or puts it above the mobility for every choice of axes. The ballistic conductance is per area of the named plane. x lies along a, y in the plane of a and b, and z at right angles to both.", "tests": "Our tests, as shares of a Hall tensor's largest component (or of 0.5e-10 m³/C, if that is more), for assumed scattering: in the main method, finer meshes and sheets moved about 4,000 metals' tensors at 0 K by a median 0.3%, about one in 100 by over 10%, and the worst by 56%. Our own sum over the triangles stands in for the orbits where the usual sheets failed, where ρλ differs over tenfold between directions, or where the tensors at 0 and 295 K lie very far apart. In PBEsol, VASP with BoltzTraP2 repeated 131 cells of up to 8 atoms within a median 2.5% for equal paths and 5% for equal times, though a tenth were over about 20% off, and the worst 73%. The finer settings moved the mean transverse magnetoresistance at 100 T nm by a median 0.3% of itself and up to 20%, where it's over 0.001%. HSE06's k-mesh is twice as coarse as the others', and neither it nor the phonons' meshes were tested.", "lab_check": "Our Hall coefficients missed their lab check, which was fixed beforehand for equal paths. In 15 nonmagnetic compounds at room temperature, two of them silicides and none an aluminide, the main method's differed from the measured ones by a median 59%, with one sign wrong, and 5 of 14 elements' signs were wrong too. For equal times the compounds' differed by 57%, with no sign wrong. With the phonons' own scattering they differed by 39%, with no sign wrong, in the 14 that gave a value. Most of the measurements are of films or were read off figures, and three doubtful ones were left out. Other studies of three of our worst misses, which we looked for only afterwards, differ from those used by up to tenfold and lie nearer to ours, so these figures may overstate our errors up to twofold.", "series": ["Crystals in P6_3/mmc with 2+6 Mg and 4 X in the primitive cell: Hall coefficients", "Crystals in P6_3/mmc with 4 Ca and 2+6 X in the primitive cell: Hall coefficients"], "doubts": ["Some of these results are doubtful; see the notes after them."], "with_the_phonons'_scattering": "Its phonons weren't calculated, so its stability is unchecked too.", "Hall_coefficient_at_295_K_for_assumed_scattering_1e-10_m3_C": {"r²SCAN": {"equal_mean_free_paths": {"field along a": 3.39, "field along c": 2.41, "mean": 3.07}, "equal_relaxation_times": {"field along a": 2.63, "field along c": 1.78, "mean": 2.35}}, "PBEsol": {"equal_mean_free_paths": {"field along a": 2.18, "field along c": 2.07, "mean": 2.14}, "equal_relaxation_times": {"field along a": 1.23, "field along c": 1.63, "mean": 1.36}}, "LAK": {"equal_mean_free_paths": {"field along a": 4.28, "field along c": 2.39, "mean": 3.65}, "equal_relaxation_times": {"field along a": 3.77, "field along c": 1.87, "mean": 3.14}}, "HSE06": {"equal_mean_free_paths": {"field along a": 3.38, "field along c": 2.54, "mean": 3.1}, "equal_relaxation_times": {"field along a": 3.02, "field along c": 1.77, "mean": 2.6}}}, "its_mean_for_equal_paths": {"sign": "All 4 methods with a value have it positive, though they share that assumption.", "range_across_methods_1e-10_m3_C": 1.51, "as_percent_of_their_mean_size": 51.0}, "from_that_mean": {"r²SCAN": {"sign": "as of holes", "Hall_density_1e22_per_cm3": 2.04, "Hall_density_per_atom": 0.575, "Hall_mobility_for_each_nm_of_path_cm2_V_s": 1.81}, "PBEsol": {"sign": "as of holes", "Hall_density_1e22_per_cm3": 2.91, "Hall_density_per_atom": 0.824, "Hall_mobility_for_each_nm_of_path_cm2_V_s": 1.4}, "LAK": {"sign": "as of holes", "Hall_density_1e22_per_cm3": 1.71, "Hall_density_per_atom": 0.483, "Hall_mobility_for_each_nm_of_path_cm2_V_s": 2.07}, "HSE06": {"sign": "as of holes", "Hall_density_1e22_per_cm3": 2.01, "Hall_density_per_atom": 0.569, "Hall_mobility_for_each_nm_of_path_cm2_V_s": 1.84}}, "by_band_in_r²SCAN_for_equal_paths": {"about": "The bands near the Fermi level, upwards in energy, but for those with next to no part. Two that a screw axis sticks together on a face of the zone count as one.", "bands": [{"percent_of_the_conductivity": 2.7, "part_of_the_mean_Hall_coefficient_1e-10_m3_C": 0.786}, {"percent_of_the_conductivity": 54.4, "part_of_the_mean_Hall_coefficient_1e-10_m3_C": 9.71}, {"percent_of_the_conductivity": 42.8, "part_of_the_mean_Hall_coefficient_1e-10_m3_C": -7.35}, {"percent_of_the_conductivity": 0.1, "part_of_the_mean_Hall_coefficient_1e-10_m3_C": -0.083}]}, "magnetoresistance": {"about": "The rise of the resistivity in a field, in % and to no finer than 0.001, for equal paths. It depends only on the field times the path. A mean is over fields and currents along x, y and z. These values have no lab check.", "transverse_mean": {"r²SCAN": {"100 T nm": 6.3, "1000 T nm": 120.0}, "PBEsol": {"100 T nm": 7.0, "1000 T nm": 120.0}, "LAK": {"100 T nm": 6.1, "1000 T nm": 120.0}, "HSE06": {"100 T nm": 6.5, "1000 T nm": 120.0}}, "longitudinal_mean": {"r²SCAN": {"100 T nm": 2.6, "1000 T nm": 31.0}, "PBEsol": {"100 T nm": 3.1, "1000 T nm": 35.0}, "LAK": {"100 T nm": 2.4, "1000 T nm": 30.0}, "HSE06": {"100 T nm": 2.6, "1000 T nm": 31.0}}, "in_r²SCAN_at_100_T_nm": {"field along x": {"current along x": 2.6, "current along y": 5.5, "current along z": 8.0}, "field along y": {"current along x": 5.4, "current along y": 2.8, "current along z": 8.0}, "field along z": {"current along x": 5.5, "current along y": 5.5, "current along z": 2.4}}}, "Fermi_surface": {"r²SCAN": {"rho_lambda_1e-16_ohm_m2": {"along a": 17.5, "along c": 15.9, "mean": 16.9}, "mean_speed_1e5_m_s": 6.24, "ballistic_conductance_1e15_S_m2": {"(0001)": 0.426, "(10-10)": 0.416, "(11-20)": 0.436, "(10-11)": 0.438}}, "PBEsol": {"rho_lambda_1e-16_ohm_m2": {"along a": 16.1, "along c": 13.8, "mean": 15.3}, "mean_speed_1e5_m_s": 6.04, "ballistic_conductance_1e15_S_m2": {"(0001)": 0.49, "(10-10)": 0.457, "(11-20)": 0.478, "(10-11)": 0.485}}, "LAK": {"rho_lambda_1e-16_ohm_m2": {"along a": 18.1, "along c": 16.7, "mean": 17.6}, "mean_speed_1e5_m_s": 6.28, "ballistic_conductance_1e15_S_m2": {"(0001)": 0.404, "(10-10)": 0.4, "(11-20)": 0.421, "(10-11)": 0.421}}, "HSE06": {"rho_lambda_1e-16_ohm_m2": {"along a": 17.4, "along c": 15.7, "mean": 16.8}, "mean_speed_1e5_m_s": 7.12, "ballistic_conductance_1e15_S_m2": {"(0001)": 0.43, "(10-10)": 0.42, "(11-20)": 0.439, "(10-11)": 0.442}}}, "at_0_K": {"Hall_coefficient_1e-10_m3_C": {"r²SCAN": {"equal_mean_free_paths": {"field along a": 2.96, "field along c": 2.83, "mean": 2.92}, "equal_relaxation_times": {"field along a": 2.48, "field along c": 1.78, "mean": 2.24}}}, "largest_change_of_a_component_with_finer_meshes_and_sheets_in_r²SCAN": {"equal_mean_free_paths": {"1e-10_m3_C": 0.009, "percent_of_the_largest_component": 0.3}, "equal_relaxation_times": {"1e-10_m3_C": 0.021, "percent_of_the_largest_component": 0.8}}}, "copper_calculated_likewise": {"Hall_coefficient_at_295_K_1e-10_m3_C": {"with_the_phonons'_scattering": {"r²SCAN": -0.399, "PBEsol": -0.389, "RPBE": -0.477}, "equal_mean_free_paths": {"r²SCAN": -0.357, "PBEsol": -0.358, "LAK": -0.35, "HSE06": -0.375}, "equal_relaxation_times": {"r²SCAN": -0.452, "PBEsol": -0.453, "LAK": -0.444, "HSE06": -0.472}}, "transverse_magnetoresistance_at_100_T_nm_percent": {"r²SCAN": 0.027, "PBEsol": 0.027, "LAK": 0.027, "HSE06": 0.028}}, "structure_in_r²SCAN": {"conventional_cell": {"lengths_A": [6.227, 6.227, 10.1007], "angles_deg": [90.0, 90.0, 120.0]}, "primitive_vectors_A": [[6.227, 0.0, 0.0], [-3.1135, 5.3927, 0.0], [0.0, 0.0, 10.1007]], "fractional_sites": [["Ca", 0.3333, 0.6667, 0.0618], ["Ca", 0.6667, 0.3333, 0.5618], ["Ca", 0.6667, 0.3333, 0.9382], ["Ca", 0.3333, 0.6667, 0.4382], ["Mg", 0.0, 0.0, 0.0], ["Mg", 0.0, 0.0, 0.5], ["Mg", 0.8317, 0.6633, 0.25], ["Mg", 0.3367, 0.1683, 0.25], ["Mg", 0.8317, 0.1683, 0.25], ["Mg", 0.1683, 0.3367, 0.75], ["Mg", 0.6633, 0.8317, 0.75], ["Mg", 0.1683, 0.8317, 0.75]]}, "notes_on_the_results": {"doubts": ["In HSE06 the program warned of a possible lower state, with a gap or unpaired spins, though true metals can get that warning too. None was searched for.", "In r²SCAN its bands' parts of the mean Hall coefficient for equal paths nearly cancel, so unequal scattering could change even its sign."]}, "run_times": ["r²SCAN relaxation of the crystal, with a search for lower electronic states, in our DFT code (12 atoms): 71 s on 32 vCPUs (Intel Xeon).", "r²SCAN Fermi sheets at 295 K, with their orbits in a magnetic field, in our DFT code, in which at least one calculation stopped for want of memory: 26 s on 16 vCPUs (AMD EPYC).", "r²SCAN Fermi sheets at 295 K, with their orbits in a magnetic field, in our DFT code (12 atoms): 121 s on 16 vCPUs (Intel Xeon).", "r²SCAN Fermi sheets at 0 K, with their orbits in a magnetic field, in our DFT code, 2 runs (12 atoms): 73 to 122 s each on 16 vCPUs (Intel Xeon).", "PBEsol Fermi sheets at 295 K, with their orbits in a magnetic field, in our DFT code, in which at least one calculation stopped for want of memory: 41 s on 16 vCPUs (AMD EPYC).", "PBEsol Fermi sheets at 295 K, with their orbits in a magnetic field, in our DFT code (12 atoms): 76 s on 16 vCPUs (AMD EPYC).", "LAK Fermi sheets at 295 K, with their orbits in a magnetic field, in our DFT code, in which at least one calculation stopped for want of memory: 104 s on 16 vCPUs (Intel Xeon).", "LAK Fermi sheets at 295 K, with their orbits in a magnetic field, in our DFT code (12 atoms): 42 s on 16 vCPUs (AMD EPYC).", "HSE06 Fermi sheets at 295 K, with their orbits in a magnetic field, in our DFT code, in which at least one calculation stopped for want of memory: 133 s on 16 vCPUs (AMD EPYC 9755).", "HSE06 Fermi sheets at 295 K, with their orbits in a magnetic field, in our DFT code (12 atoms): 83 s on 16 vCPUs (Intel Xeon).", "r²SCAN Fermi sheets at 295 K, for the sum over their triangles, in our DFT code (12 atoms): 28 s on 16 vCPUs (AMD EPYC).", "PBEsol Fermi sheets at 295 K, for the sum over their triangles, in our DFT code, 2 runs (12 atoms): 168 to 1,204 s each on 16 vCPUs (Intel Xeon).", "LAK Fermi sheets at 295 K, for the sum over their triangles, in our DFT code (12 atoms): 29 s on 16 vCPUs (AMD EPYC).", "HSE06 Fermi sheets at 295 K, for the sum over their triangles, in our DFT code (12 atoms): 84 s on 16 vCPUs (Intel Xeon)."]}